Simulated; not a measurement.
{"formula": "BiFe0.375Al0.625O3", "space_group": "R3c", "property": "random alloy", "of": {"alloy": "BiFe1-xAlxO3", "x": 0.625}, "method": {"name": "r²SCAN+U (U = 2.5 eV on Fe) on a special quasirandom cell of 80 atoms, at 0 K and without the entropy of mixing; the gap is HSE06's without spin–orbit coupling, from that cell's highest filled level to its lowest empty one", "program": "The DFT code, and icet 4.0 for the arrangement", "known_error": "In our tests on 44 magnetic insulators of 3d metals, HSE06 missed the measured gap, mostly an edge of absorption, by 0.7 eV on average, and was usually too wide."}, "notes": ["The gap is that of one small arrangement, whose outermost levels may lie on a few atoms, so it can differ in a larger cell.", "r²SCAN+U can choose the wrong magnetic order for an end member, or give one to a crystal that really has none.", "Spin–orbit coupling is left out, which may narrow the gap.", "The distances are means over each shared site's 6 nearest atoms.", "The formation energy is relative to rhombohedral Bi, fcc Al, Fe's fitted energy and O₂'s fitted energy.", "Our list of phases has no other structure of this formula, so none was compared."], "values": {"band_gap_eV": 3.47, "mixing_energy_meV_per_atom": 13.7, "interaction_parameter_eV_per_shared_site": 0.291, "formation_energy_eV_per_atom": -2.032, "net_spin_moment_μB_per_atom": 0.0, "mean_sizes_of_spin_moments_in_atomic_spheres_μB": {"Fe": 3.91}, "density_g_per_cm3": 8.37, "volume_Å3_per_atom": 11.7, "volume_above_vegards_law_percent": 0.5, "mean_nearest_neighbour_distances_Å": {"Fe–O": 2.02, "Al–O": 1.94}}, "structure": {"cell": {"a": 5.461, "c": 13.586}, "sites": [["Bi", "6a", 0, 0, 0], [{"Fe": 0.375, "Al": 0.625}, "6a", 0, 0, 0.2228], ["O", "18b", 0.1235, 0.3474, 0.2909]], "relaxed_in": "r²SCAN+U", "starting_structure": "one between the relaxed BiFeO3 and BiAlO3, both begun in the structure of BiFeO3, which is a measured one from the Crystallography Open Database"}, "ground_state": {"method": "r²SCAN+U", "program": "dft", "energy_above_hull_meV_per_atom": 48}, "notes_on_the_results": {"notes": ["Among measured and predicted phases the hull is of Bi2Al4O9 (Pbam), Bi2O3 (P2_1/c) and Fe2O3 (R-3c), and lies 34 meV per atom below the end members in this structure, from which the mixing energy is taken.", "The cell's spins were started in the antiferromagnetic order that was found for BiFeO3. No other start was tried, so a lower state may exist, and a real alloy's spins may be disordered. The mixing energy is taken from each end member's own lowest state, which for BiAlO3 has no moments.", "The search for the arrangement kept half of the Al atoms on the sites of each direction of spin, as a random alloy has them on average.", "The structure is the supercell's average, in BiFeO3's symmetry, and the atoms lie up to 0.10 Å from its sites. A learned potential took the relaxation's first steps, and DFT finished it."]}, "run_times": {"this_property": ["r²SCAN+U single point, 9 runs: from 5 s (10 atoms, 4×4×4 k-mesh, light settings) to 27 s (10 atoms, 7×7×7 k-mesh, spin-polarised) on 4 vCPUs (Intel Xeon), summing to 1.9 min.", "r²SCAN+U single point, 3 runs (spin-polarised): from 8 s (20 atoms, 32 k-points, light settings) to 7.8 min (80 atoms, 48 k-points) on 16 vCPUs (Intel Xeon), summing to 8.1 min.", "r²SCAN+U relaxation, 2 runs (10 atoms, 4×4×4 k-mesh, spin-polarised, 7 steps): 19 to 20 s each on 4 vCPUs (Intel Xeon).", "r²SCAN+U relaxation (80 atoms, 12 k-points, spin-polarised, 6 steps): 4.3 min on 16 vCPUs (Intel Xeon).", "r²SCAN+U single point with band energies, 7 runs (spin-polarised): from 11 s (10 atoms, 7×7×7 k-mesh, bands at 57 k-points) to 8.7 min (80 atoms, 48 k-points, bands at 15 k-points) on 16 vCPUs (Intel Xeon), summing to 33 min.", "r²SCAN+U single point with band energies (10 atoms, 4×4×4 k-mesh, bands at 15 k-points, spin-polarised): 11 s on 4 vCPUs (Intel Xeon 6975P-C).", "r²SCAN+U+SOC single point with band energies (10 atoms, 4×4×4 k-mesh, bands at 15 k-points): 44 s on 16 vCPUs (Intel Xeon).", "The learned potential PET-MAD, first guess at the structure, which DFT may not use (10 atoms): 13 s on 4 vCPUs (Intel Xeon).", "r²SCAN single point, 3 runs (10 atoms): from 8 s (108 k-points, spin-polarised) to 12 s (7×7×7 k-mesh) on 4 vCPUs (AMD EPYC), summing to 28 s.", "r²SCAN relaxation, 2 runs (10 atoms, 6 steps): 9 s (4×4×4 k-mesh) and 13 s (108 k-points) on 4 vCPUs (AMD EPYC).", "r²SCAN single point with band energies, 3 runs (10 atoms, 7×7×7 k-mesh): from 7 s (bands at 11 k-points) to 13 s (bands at 67 k-points) on 4 vCPUs (AMD EPYC), summing to 30 s.", "The learned potential PET-OMat, relaxations of the shaken end members, with the choice of their supercell (80 atoms): 34 s on 4 vCPUs (Intel Xeon).", "icet and the learned potential PET-OMat, search for a special quasirandom structure, and its relaxation to start DFT from, 2 runs (80 atoms): 29 to 45 s each on 4 vCPUs.", "HSE06 single point with band energies (80 atoms, 8 k-points, bands at 3 k-points, spin-polarised): 13 min on 32 vCPUs (Intel Xeon).", "Together these used 20 vCPU-hours.", "Of these, the runs added for a random alloy's supercell (methods run: r²SCAN+U, a learned potential, r²SCAN, HSE06) used 20 vCPU-hours.", "A calculation may also rest on runs that weren't added for it.", "Its runs, timed or not, include those on its pure end members."]}}